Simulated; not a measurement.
{"formula": "BaCeW2N6", "space_group": "Amm2", "property": "orbital make-up of the electronic states", "method": {"name": "r²SCAN, with Löwdin's projections of the states", "program": "our DFT code", "known_error": "In our tests on 61 crystals, our DFT code and VASP agreed within 0.05 eV on a centre and 1 point on a share nine times in ten, but another choice of orbitals often changes a share by 10 to 60% of itself, and typically moves a centre by 0.1 eV, or by 0.3 for an early metal's d and 0.7 for a metal's p."}, "notes": ["Our DFT code projects the states on free atoms' orbitals, made orthogonal by Löwdin's method, and our own script averages over energy, so counts and shares are approximate.", "A shell's centre is the mean energy of the middle 80% of its filled states, over all its element's atoms, and its marks are the means around their 10% and 90% points. Its count includes its share of the bonds, so a formally empty shell has one too.", "What a shell has below the lowest energy that is counted, as in the 2s bands of N, O and F, is left out, so its count can be short.", "Energies are from the valence-band top, and states are counted down to −12 eV, or −17 for Ba 5p. A shell may have gaps between its marks, so its centre is a mean and needn't be a level. Weight in a distant band can pull a mark far out, and the centre too.", "The shares of the highest filled and the lowest empty state are means over any states that are degenerate with them. Those within 0.3 eV can differ, since a flatter band nearby can outweigh that state.", "The rest of the states lies in shells that aren't named, such as most elements' outer s, or in no orbital, as between the atoms. Most metals' empty p shells aren't projected on, so their neighbours' counts and shares take in part of that weight.", "The empty d shell of Ba is projected on for the shares, and not for the counts.", "The d shells of Ba and Ce are wide enough to take in part of the neighbours' states, so their weight in the filled states can be too high.", "These states are calculated without spin–orbit coupling, which would split Ba 5p, Ce 4f and W 5d."], "caution": "The crystal's structure or ground state is in some doubt; see the notes after the results.", "structure": {"cell": {"a": 3.825, "b": 7.816, "c": 9.408}, "sites": [["Ba", "2a", 0, 0, 0], ["Ce", "2a", 0, 0, 0.4274], ["W", "4e", 0.5, 0.2327, 0.7317], ["N", "2b", 0.5, 0, 0.2718], ["N", "2b", 0.5, 0, 0.7959], ["N", "4d", 0, 0.2401, 0.2873], ["N", "4e", 0.5, 0.2086, 0.5432]], "relaxed_in": "r²SCAN", "starting_structure": "a calculated one, made by putting other elements into a structure from the Materials Project or the Crystallography Open Database and relaxing it with the learned potential PET-OMat"}, "values": {"filled_shells": {"Ba 5p": {"electrons_per_atom": 5.9, "centre_eV": -11.68, "lower_mark_eV": -13.0, "upper_mark_eV": -10.1}, "Ce 5d": {"electrons_per_atom": 1.5, "centre_eV": -3.47, "lower_mark_eV": -5.5, "upper_mark_eV": -1.3}, "Ce 4f": {"electrons_per_atom": 1.0, "centre_eV": -1.53, "lower_mark_eV": -3.5, "upper_mark_eV": -0.4}, "W 5d": {"electrons_per_atom": 3.5, "centre_eV": -4.38, "lower_mark_eV": -5.6, "upper_mark_eV": -2.4}, "N 2p": {"electrons_per_atom": 4.1, "centre_eV": -2.97, "lower_mark_eV": -5.4, "upper_mark_eV": -0.9}}, "shares_within_0.3_eV_of_the_valence_band_top_percent": {"N 2p": 71, "Ce 4f": 22, "Ce 5d": 2, "Ba 5d": 2, "W 5d": 1, "the rest": 2}, "shares_within_0.3_eV_of_the_conduction_band_bottom_percent": {"W 5d": 71, "Ce 4f": 17, "N 2p": 9, "Ce 5d": 1, "Ba 5d": 1, "the rest": 1}, "shares_of_the_highest_filled_state_percent": {"N 2p": 69, "Ce 4f": 27, "Ce 5d": 1, "Ba 5d": 1, "the rest": 1}, "shares_of_the_lowest_empty_state_percent": {"W 5d": 84, "Ce 4f": 12, "N 2p": 3, "the rest": 1}}, "ground_state": {"method": "r²SCAN", "program": "our DFT code", "energy_above_hull_meV_per_atom": 0, "magnetic_order": "none"}, "notes_on_the_results": {"notes": ["The highest energy at which Ba 5p holds most of the states is −11.31 eV, and the next band begins 4.90 eV above that.", "The remaining notes are on the crystal's structure and ground state.", "In r²SCAN, a gap as narrow as this crystal's is often half the real one, or less."]}, "run_times": {"this_property": ["Our DFT code, r²SCAN single point with density of states, 2 runs (10 atoms, 200 k-points, 1,215-point k-mesh for the density of states): 24 to 38 s each on 16 vCPUs.", "Of these, the runs added for the analysis of the shells (methods run: r²SCAN) used 10 vCPU-minutes.", "Of these, the runs added for the analysis of the band edges (methods run: r²SCAN) used 6.4 vCPU-minutes.", "A calculation may also rest on runs that weren't added for it."]}}